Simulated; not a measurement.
{"formula": "Ta10TeSe3", "space_group": "P4mm", "property": "Bader charges", "method": {"name": "r²SCAN+rVV10, with Bader's analysis of the density", "program": "our DFT code", "known_error": "In our tests on over 100 crystals, our DFT code's and VASP's mean charges of an element differed by 0.01 e in the median, and by about 0.3 e at most, in perchlorates, where our DFT code's match a calculation with all the electrons."}, "notes": ["Sites are numbered by element in the order of the structure's list, and are given only where an element's atoms differ by 0.05 e or more.", "A Bader charge is not an oxidation state: in a salt it's usually smaller, and in an alloy it also counts how the atoms share the space.", "Our own script averages the atoms' charges, and gives any maximum of the density on a bond between two like atoms of a non-metal or metalloid to those atoms.", "Electrons between the atoms, as in an electride, count as an atom's unless the density has a maximum there.", "The values leave out spin–orbit coupling."], "structure": {"cell": {"a": 3.372, "c": 23.796}, "sites": [["Ta", "1a", 0, 0, 0], ["Ta", "1a", 0, 0, 0.134], ["Ta", "1a", 0, 0, 0.4212], ["Ta", "1a", 0, 0, 0.556], ["Ta", "1a", 0, 0, 0.6906], ["Ta", "1b", 0.5, 0.5, 0.0676], ["Ta", "1b", 0.5, 0.5, 0.2021], ["Ta", "1b", 0.5, 0.5, 0.4892], ["Ta", "1b", 0.5, 0.5, 0.6227], ["Ta", "1b", 0.5, 0.5, 0.9352], ["Te", "1a", 0, 0, 0.8694], ["Se", "1a", 0, 0, 0.2533], ["Se", "1b", 0.5, 0.5, 0.3699], ["Se", "1b", 0.5, 0.5, 0.7422]], "relaxed_in": "r²SCAN+rVV10", "starting_structure": "a calculated one, made by putting other elements into a structure from the Materials Project or the Crystallography Open Database and relaxing it with the learned potential PET-OMat"}, "values": {"mean_charges_e": {"Ta": 0.36, "Te": -0.65, "Se": -0.97}, "charges_of_unlike_sites_e": {"Ta1": 0.19, "Ta2": 0.2, "Ta3": 0.61, "Ta4": 0.28, "Ta5": 0.61, "Ta6": 0.29, "Ta7": 0.61, "Ta8": 0.22, "Ta9": 0.22, "Ta10": 0.36}, "mean_basin_volumes_Å3": {"Ta": 17.0, "Te": 28.8, "Se": 24.0}}, "ground_state": {"method": "r²SCAN+rVV10", "program": "our DFT code", "energy_above_hull_meV_per_atom": 10, "magnetic_order": "none"}, "run_times": {"this_property": ["Our DFT code, r²SCAN+rVV10 single point with Bader charges (14 atoms, 484 k-points): 34 s on 16 vCPUs (AMD EPYC)."]}}